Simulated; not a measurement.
{"formula": "La2AgSnSe5", "space_group": "Cmc2_1", "property": "relaxed structure and formation energy", "method": {"name": "r²SCAN+rVV10", "program": "dft"}, "notes": ["The values with spin–orbit coupling rest on a further run, with no atom moved. All the others leave it out.", "The hull is built from a list of measured and predicted phases of these elements, in the same method. Most of those were relaxed by a learned potential and then loosely by DFT, which in a few left the potential's cell as it was.", "In our tests the cohesive energies of 22 transition metals missed by 0.4 eV per atom on average, and a compound carries its elements' errors in proportion.", "The states at the Fermi level are averaged over about 0.1 eV.", "A label such as La1 counts that element's sites, in the structure's order.", "Our list of phases has no other structure of this formula, so none was compared."], "values": {"formation_energy_eV_per_atom": -1.397, "energy_above_hull_meV_per_atom": 97, "cohesive_energy_eV_per_atom": 4.57, "band_gap_eV": 0.0, "states_at_fermi_level_per_eV_per_atom": 0.34, "unenhanced_sommerfeld_coefficient_mJ_per_K2_per_mol_of_atoms": 0.8, "density_g_per_cm3": 6.49, "volume_Å3_per_atom": 25.58, "magnetic_order": "none", "formation_energy_with_spin_orbit_eV_per_atom": -1.394, "band_gap_with_spin_orbit_eV": 0.0, "states_at_fermi_level_with_spin_orbit_per_eV_per_atom": 0.34, "dimensions_of_bonding": 3, "is_polar": true, "nearest_neighbours_Å": {"Ag–Se": 2.53, "Sn–Se": 2.71, "La–Se": 3.06}, "neighbours": {"Ag": "4 Se (3 at 2.53 and 1 at 2.71 Å) [AgSe₄, with angles of 94, 105, 111 and 119°]", "La1 and La2": "8 Se at 3.06 to 3.23 Å", "Sn": "6 Se at 2.71 to 2.92 Å [SnSe₆ octahedron, angles 83 to 107°]", "Se1": "1 Ag at 2.53 Å and 4 La (2 at 3.06 and 2 at 3.08 Å)", "Se2": "1 Ag at 2.71 Å, 1 Sn at 2.83 Å (Ag–Se–Sn 176°) and 4 La (2 at 3.19 and 2 at 3.23 Å)", "Se3 and Se4": "2 Sn at 2.90 to 2.92 Å and 3 La at 3.09 to 3.22 Å", "Se5": "2 Ag at 2.53 Å, 1 Sn at 2.71 Å and 2 La at 3.11 and 3.17 Å"}, "shortest_distances_of_other_pairs_Å": {"Ag–La": 3.79, "Ag–Sn": 3.92, "La–Sn": 3.96}, "lowest_mixture_of_other_formulas": [{"formula": "La3AgSnSe7", "space_group": "P6_3", "share_of_atoms": 0.889, "formation_energy_eV_per_atom": -1.641, "structure_is_from": "the Materials Project"}, {"formula": "SnSe", "space_group": "Pnma", "share_of_atoms": 0.074, "formation_energy_eV_per_atom": -0.478, "structure_is_from": "the Materials Project"}, {"formula": "Ag", "share_of_atoms": 0.037}], "energy_above_that_mixture_meV_per_atom": 97}, "structure": {"cell": {"a": 4.169, "b": 17.696, "c": 12.481}, "sites": [["Ag", "4a", 0, 0.0053, 0], ["La", "4a", 0, 0.3772, 0.1763], ["La", "4a", 0, 0.3868, 0.7944], ["Sn", "4a", 0, 0.3076, 0.4776], ["Se", "4a", 0, 0.0028, 0.2024], ["Se", "4a", 0, 0.1475, 0.4816], ["Se", "4a", 0, 0.2001, 0.1411], ["Se", "4a", 0, 0.2131, 0.8183], ["Se", "4a", 0, 0.4511, 0.4026]], "relaxed_in": "r²SCAN+rVV10", "before_relaxation": {"source": "a calculated one from the Alexandria database", "space_group": "Cmc2_1", "cell": {"a": 4.181, "b": 17.834, "c": 12.684}, "sites": [["Ag", "4a", 0, 0.0062, 0], ["La", "4a", 0, 0.3767, 0.1759], ["La", "4a", 0, 0.3851, 0.7947], ["Sn", "4a", 0, 0.3088, 0.4785], ["Se", "4a", 0, 0.0027, 0.201], ["Se", "4a", 0, 0.1478, 0.482], ["Se", "4a", 0, 0.1995, 0.1458], ["Se", "4a", 0, 0.2116, 0.8168], ["Se", "4a", 0, 0.4539, 0.3974]]}}, "notes_on_the_results": {"notes": ["DFT reaches this structure both by itself and after a learned potential has taken the relaxation's first steps. No distortion of lower symmetry was looked for, except any that an order of spins or orbitals brings, so the crystal may be unstable against one.", "Through its 4 Se, Ag shares edges with 4 La, and corners with 2 Ag (Ag–Se–Ag 111°), 4 La and 3 Sn. Through its 8 Se, La1 shares faces with 3 La and 1 Sn, edges with 2 Ag, 3 La and 2 Sn, and corners with 2 Ag, 4 La and 2 Sn. Through its 8 Se, La2 shares faces with 3 La, edges with 2 Ag, 3 La and 3 Sn, and corners with 2 Ag, 4 La and 3 Sn. Through its 6 Se, Sn shares a face with 1 La, edges with 5 La and 2 Sn, and corners with 3 Ag and 5 La.", "The formation energy is relative to fcc Ag, double hcp La, grey Sn and trigonal Se.", "No lower state came from starting with parallel spins."], "on_the_method": {"known_error": "On compounds with a large volume per atom in our tests, it missed measured formation enthalpies by 0.06 eV per atom and volumes by 1.7% on average. Its competing phases and elements may have used any of our builds. Put on one zero, their energies agreed within 0.13 meV per atom in nine of ten, but about one magnetic run in fifty ended in another state."}}, "run_times": {"relaxation_and_ground_state": ["The learned potential PET-MAD, first guess at the structure, which DFT may not use (18 atoms): 12 s on 4 vCPUs (AMD EPYC).", "r²SCAN+rVV10 single point, 2 runs (18 atoms, 24 k-points, spin-polarised): 48 to 62 s each on 4 vCPUs (Intel Xeon).", "r²SCAN+rVV10 single point, 4 runs (18 atoms): from 21 s (80 k-points, light settings) to 39 s (80 k-points, spin-polarised, light settings) on 16 vCPUs (Intel Xeon), summing to 2.1 min.", "r²SCAN+rVV10 relaxation, 2 runs (18 atoms): 23 s (40 k-points, 5 steps) and 64 s (120 k-points, 7 steps) on 16 vCPUs (Intel Xeon).", "r²SCAN+rVV10 single point with band energies (18 atoms, 120 k-points, bands at 118 k-points): 74 s on 16 vCPUs (Intel Xeon).", "r²SCAN+rVV10 single point with density of states (18 atoms, 81 k-points, 648-point k-mesh for the density of states): 58 s on 16 vCPUs (Intel Xeon).", "r²SCAN+rVV10+SOC single point with density of states (18 atoms, 81 k-points, 648-point k-mesh for the density of states): 3.4 min on 16 vCPUs (Intel Xeon).", "Together these used 2.6 vCPU-hours."]}}